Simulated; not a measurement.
{"formula": "CeMn2Si2", "space_group": "I4/mmm", "property": "surface energy and work function", "of": {"face": "(1 0 3)", "termination": "Mn, with Si at 0.27 Å beneath it as cut"}, "method": {"name": "r²SCAN on a slab", "program": "dft", "known_error": "In our r²SCAN tests on four faces of Fe and Ni, work functions were 0.25 to 1.0 eV too low, and Fe's mean surface energy matched measurement; other magnets' are untested."}, "notes": ["The slab was started in the crystal's magnetic order, and no other was tried at the face.", "Its f electrons can settle in other orbitals than the crystal's, which isn't checked directly. In our tests that moved a metal's surface energy by about 0.1 J/m², and made an oxide's far too high.", "The surface stress is rough: in our test on one face of a metal, it went from 0.8 to 1.9 N/m with the mesh and the thickness.", "The moments are sizes, for each element's outermost atoms, however deep those lie. Each is within a sphere whose radius is about 0.4 of its atom's shortest bond, so a change in that bond at the face changes the value by that alone.", "The slab is bare and stoichiometric. A learned potential (PET-OMat) chose its cut and starting positions, from which r²SCAN relaxed it. A reconstruction may have been missed, and no other thickness was tried.", "The remaining notes are on the crystal's structure and ground state.", "r²SCAN leaves the 4f electron of trivalent Ce at the Fermi level, which can make an insulator a metal. A partly filled 4f shell has several states in r²SCAN, and a calculation can end in one that is up to 0.1 eV per atom above the lowest.", "r²SCAN can give a metal moments that are too large, or that the real one lacks, and can choose the wrong order.", "r²SCAN's large moments on Mn made several metals' volumes over 5% too large in our tests."], "caution": "Some of these results are doubtful; see the notes after them.", "structure": {"cell": {"a": 4.134, "c": 10.425}, "sites": [["Ce", "2a", 0, 0, 0], ["Mn", "4d", 0, 0.5, 0.25], ["Si", "4e", 0, 0, 0.3827]], "relaxed_in": "r²SCAN", "starting_structure": "a calculated one from the Materials Project", "slab": {"atoms": 20, "thickness_A": 10.6, "surface_cell": {"a": 4.13, "b": 8.36, "gamma": 104.3}}}, "values": {"surface_energy_J_per_m2": 1.24, "work_function_eV": 3.65, "tensile_surface_stress_averaged_over_directions_N_per_m": 0.4, "outer_atoms_move_out_from_slab_middle_A": {"Mn": -0.17}, "moment_within_spheres_of_topmost_atoms_μB": {"Mn": 3.82, "Ce": 0.91}, "their_moment_within_spheres_in_the_crystal_μB": {"Mn": 3.4, "Ce": 0.9}}, "ground_state": {"method": "r²SCAN", "program": "dft", "energy_above_hull_meV_per_atom": 0, "magnetic_order": "ferrimagnetic", "kind_of_order_is_decided_in_this_method": false}, "notes_on_the_results": {"notes": ["Those differ slightly, which adds to the error of any difference between the runs, and can by itself fail a check.", "The final run, on a finer mesh than the relaxation's, leaves forces of up to 0.10 eV/Å, so the moves are rough.", "The cut breaks 17.9 Ce–Mn (3.33 Å), 11.9 Ce–Si (3.17 Å), 6.0 Mn–Mn (2.92 Å), 6.0 Mn–Si (2.49 Å) and 3.0 Si–Si (2.45 Å) bonds per nm², for the two new faces together.", "The remaining notes are on the crystal's structure and ground state.", "The magnetic order is undecided, since the lowest states are too close to rank with confidence."]}, "run_times": {"this_property": ["The learned potential PET-OMat, first guess at the structure, which DFT may not use (5 atoms): 10 s on 4 vCPUs (AMD EPYC).", "The learned potential PET-OMat, screening and relaxations of candidate slabs, 3 runs (at most 96 atoms): from 32 s (1 face) to 2.8 min (13 faces) on 16 vCPUs (AMD EPYC), summing to 4.3 min.", "r²SCAN relaxation in a fixed cell (10 atoms, 81 k-points, spin-polarised, cell with vacuum, 4 steps): 2.5 min on 16 vCPUs (AMD EPYC).", "r²SCAN relaxation in a fixed cell, 2 runs (spin-polarised, cell with vacuum, 5 steps): 19 min (15 atoms, 81 k-points) and 59 min (30 atoms, 36 k-points) on 32 vCPUs (AMD EPYC).", "r²SCAN single point, 2 runs (196 k-points, spin-polarised, cell with vacuum): 2.1 min (10 atoms) and 26 min (15 atoms) on 16 vCPUs (AMD EPYC).", "r²SCAN single point (30 atoms, 70 k-points, spin-polarised, cell with vacuum): 44 min on 32 vCPUs (AMD EPYC).", "r²SCAN single point, 5 runs (spin-polarised): from 51 s (5 atoms, 2,548 k-points) to 6.2 min (20 atoms, 98 k-points, cell with vacuum) on 16 vCPUs (AMD EPYC), summing to 13 min.", "r²SCAN relaxation in a fixed cell, with its SCF unconverged, 2 runs (spin-polarised, cell with vacuum): 6.1 min (15 atoms, 81 k-points) and 16 min (30 atoms, 36 k-points) on 16 vCPUs.", "r²SCAN single point, with its SCF unconverged, 2 runs (spin-polarised, cell with vacuum): 13 min (15 atoms, 196 k-points) and 23 min (30 atoms, 70 k-points) on 16 vCPUs (AMD EPYC).", "r²SCAN relaxation in a fixed cell (20 atoms, 45 k-points, spin-polarised, cell with vacuum, 8 steps): 8.1 min on 16 vCPUs (AMD EPYC).", "Together these used 95 vCPU-hours.", "These runs were for 4 cuts of its faces together."]}}